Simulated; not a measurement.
{"formula": "TiSn3O8", "space_group": "Immm", "property": "vacancy", "of": {"defect": "O vacancy", "site": ["O", "4g", 0, 0.2997, 0], "charge": 0}, "method": {"name": "r²SCAN supercell, relaxed in a fixed cell", "program": "dft", "known_error": "In 25 pure metals the vacancy's energy was 0.3 eV from the measured one on average and up to 1.1 eV off, and O's in twelve oxides 0.8 eV and up to 1.9; no alloy or metallic compound was checked, and of magnetic compounds only two oxides, whose O vacancies were 0.3 and 0.9 eV too high."}, "notes": ["It is in a supercell of 96 atoms that repeats every 11.3 Å.", "In the compound the chemical potential of O is at most its element's, and wherever it is lower, the vacancy costs less by as much.", "Only the neutral defect was calculated, though in a crystal with a gap a charged one may cost less.", "An element's sites are numbered in the order in which the structure lists them.", "The values leave out spin–orbit coupling.", "The remaining notes are on the crystal's structure and ground state.", "The gap in r²SCAN is typically 20 to 30% too narrow, by our tests."], "values": {"formation_energy_with_its_atom_put_in_its_element_eV": 4.34, "the_same_with_no_atom_moved_eV": 5.0, "element_as": "O₂ molecules", "change_of_net_moment_muB": 0.0}, "structure": {"cell": {"a": 6.291, "b": 6.669, "c": 6.681}, "sites": [["Ti", "2a", 0, 0, 0], ["Sn", "2b", 0, 0.5, 0.5], ["Sn", "4f", 0.2492, 0.5, 0], ["O", "4g", 0, 0.2997, 0], ["O", "4h", 0, 0.1964, 0.5], ["O", "8m", 0.2392, 0, 0.1906]], "relaxed_in": "r²SCAN", "starting_structure": "an ordered model of a disordered alloy, made by putting other elements into a structure from the Materials Project or the Crystallography Open Database and relaxing it with the learned potential PET-OMat"}, "ground_state": {"method": "r²SCAN", "program": "dft", "energy_above_hull_meV_per_atom": 28, "magnetic_order": "none"}, "notes_on_the_results": {"notes": ["Of the sites that DFT relaxed, the cheapest is O1.", "Relaxing moves the nearest atoms: 1 Ti by 0.24 Å outwards; 2 Sn by 0.14 Å inwards on average.", "The crystal's gap in r²SCAN is 2.47 eV, and the vacancy leaves 2.0 electrons in it, about 0.9 eV above the valence band.", "A learned potential (PET-OMat) gave DFT its first guesses, and found no other low minimum by pushing the atoms around this vacancy. Also relaxed: O2, 0.08 eV higher (its largest move is Sn's 0.17 Å and its highest filled level lies about 0.9 eV above the valence band); O3, 0.11 eV higher (its largest move is Ti's 0.30 Å, its shortest new contact is Sn–Sn at 3.15 Å and its highest filled level lies about 0.8 eV above the valence band)."]}, "run_times": {"this_property": ["The learned potential PET-OMat, relaxations of a supercell with a vacancy (95 atoms, 3 defect positions): 2.4 min on 16 vCPUs (AMD EPYC).", "r²SCAN relaxation in a fixed cell, 5 runs (4 k-points): from 30 s (95 atoms, 6 steps) to 61 s (95 atoms, 11 steps) on 16 vCPUs (AMD EPYC), summing to 3.9 min.", "r²SCAN single point, 12 runs (95 atoms): from 22 s (4 k-points) to 51 s (16 k-points) on 16 vCPUs (AMD EPYC), summing to 7.0 min.", "r²SCAN single point, 4 runs: from 6 s (12 atoms, 128 k-points) to 70 s (95 atoms, 4 k-points) on 4 vCPUs, summing to 2.2 min.", "Together these used 3.7 vCPU-hours.", "Its runs, timed or not, include those on the perfect crystal, but not any shared ones behind its element's energy."]}}